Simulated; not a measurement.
{"formula": "Ba3Au2Al4", "space_group": "C2/m", "property": "orbital make-up of the electronic states", "method": {"name": "r²SCAN, with Löwdin's projections of the states", "program": "our DFT code", "known_error": "In our tests on 61 crystals, our DFT code and VASP agreed within 0.05 eV on a centre and 1 point on a share nine times in ten, but another choice of orbitals often changes a share by 10 to 60% of itself, and typically moves a centre by 0.1 eV, or by 0.3 for an early metal's d and 0.7 for a metal's p."}, "notes": ["Our DFT code projects the states on free atoms' orbitals, made orthogonal by Löwdin's method, and our own script averages over energy, so counts and shares are approximate.", "A shell's centre is the mean energy of the middle 80% of its filled states, over all its element's atoms, and its marks are the means around their 10% and 90% points. Its count includes its share of the bonds, so a formally empty shell has one too.", "Energies are from the Fermi level, and states are counted down to −12 eV, or −17 for Ba 5p and Al 3p. A shell may have gaps between its marks, so its centre is a mean and needn't be a level. Weight in a distant band can pull a mark far out, and the centre too.", "Densities of states are of both spins, and are converged to about 5%, except beside narrow peaks and in dips. Those at the Fermi level are averaged over about 0.1 eV, so beside a steep edge they take in its tail.", "The rest of the states lies in shells that aren't named, such as most elements' outer s, or in no orbital, as between the atoms. Most metals' empty p shells aren't projected on, so their neighbours' counts and shares take in part of that weight.", "The empty d shell of Ba is projected on for the shares, and not for the counts.", "The d shell of Ba is wide enough to take in part of the neighbours' states, so its weight at the Fermi level can be too high.", "These states are calculated without spin–orbit coupling, which would split Au 5d and Ba 5p."], "values": {"filled_shells": {"Ba 5p": {"electrons_per_atom": 6.0, "centre_eV": -13.9, "lower_mark_eV": -14.3, "upper_mark_eV": -13.6}, "Au 5d": {"electrons_per_atom": 9.6, "centre_eV": -5.11, "lower_mark_eV": -6.0, "upper_mark_eV": -4.3}, "Al 3p": {"electrons_per_atom": 2.7, "centre_eV": -2.07, "lower_mark_eV": -6.6, "upper_mark_eV": -0.3}}, "states_at_the_fermi_level_per_eV_per_atom": 0.62, "mean_states_per_eV_per_atom_in_ranges_from_the_fermi_level": {"−1.5 to 0 eV": 0.61, "−0.3 to 0 eV": 0.65, "0 to 0.3 eV": 0.56, "0 to 1.5 eV": 0.55}, "shares_at_the_fermi_level_percent": {"Al 3p": 48, "Ba 5d": 36, "Au 5d": 3, "the rest": 12}, "states_at_the_fermi_level_per_eV_per_atom_of_its_element": {"Ba 5d": 0.68, "Au 5d": 0.09, "Al 3p": 0.67}}, "structure": {"cell": {"a": 12.588, "b": 4.492, "c": 9.689, "beta": 108.82}, "sites": [["Ba", "2a", 0, 0, 0], ["Ba", "4i", 0.4128, 0, 0.3147], ["Au", "4i", 0.3125, 0, 0.696], ["Al", "4i", 0.1693, 0, 0.4306], ["Al", "4i", 0.2687, 0, 0.9361]], "relaxed_in": "r²SCAN", "starting_structure": "a calculated one from the Alexandria database"}, "ground_state": {"method": "r²SCAN", "program": "our DFT code", "energy_above_hull_meV_per_atom": 80, "magnetic_order": "none"}, "notes_on_the_results": {"notes": ["Within 1.5 eV of the Fermi level the density of states, per eV and atom and averaged over about 0.1 eV, is highest (0.76) at −0.60 eV. Within 1.5 eV of the Fermi level it is lowest (0.36) at the lower end of that range."]}, "run_times": {"this_property": ["Our DFT code, r²SCAN single point with density of states, 2 runs (9 atoms, 324 k-points, 1,792-point k-mesh for the density of states): 46 to 58 s each on 16 vCPUs (AMD EPYC).", "Of these, the runs added for the analysis of the shells (methods run: r²SCAN) used 12 vCPU-minutes.", "Of these, the runs added for the analysis of the Fermi level (methods run: r²SCAN) used 15 vCPU-minutes.", "A calculation may also rest on runs that weren't added for it."]}}